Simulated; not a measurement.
{"formula": "IrGaAl", "space_group": "Pnma", "property": "plasma frequency and Fermi velocity", "method": {"name": "r²SCAN", "program": "The DFT code and BoltzTraP2 26.3.1", "known_error": "In our tests on 28 metals, its plasma frequencies missed the measured ones by 13% in the median and were mostly too high, most of all in the magnets Fe and FeSn, at 1.7 and 2.6 times the measured."}, "notes": ["BoltzTraP2 interpolated the bands from 516 irreducible k-points. The sums over the Fermi surface are at 300 K, without spin–orbit coupling. The plasma frequency is Drude's, unscreened. All electrons are taken to have one mean free path λ, which isn't calculated. Correlations that make electrons heavier are left out."], "structure": {"cell": {"a": 5.679, "b": 3.805, "c": 8.229}, "sites": [["Ir", "4c", 0.2469, 0.25, 0.1702], ["Ga", "4c", 0.3486, 0.25, 0.4683], ["Al", "4c", 0.4439, 0.25, 0.8552]], "relaxed_in": "r²SCAN", "starting_structure": "a calculated one from the Alexandria database"}, "values": {"plasma_frequency_eV": 4.64, "rms_fermi_velocity_1e5_m_per_s": 8.68, "resistivity_times_mean_free_path_1e-16_ohm_m2": 20.0, "lowest_plasma_frequency_eV": 2.85, "highest_plasma_frequency_eV": 6.73, "resistivity_times_mean_free_path_along_best_axis_1e-16_ohm_m2": 9.62, "resistivity_times_mean_free_path_along_worst_axis_1e-16_ohm_m2": 50.4}, "ground_state": {"method": "r²SCAN", "program": "dft", "energy_above_hull_meV_per_atom": 38, "magnetic_order": "none"}, "notes_on_the_results": {"notes": ["The plasma frequency is 6.73 eV along b, 3.34 along c and 2.85 along a, with a root mean square of 4.64. On their own k-mesh, these sums have 0.16 states per eV and atom at the Fermi level.", "The resistivity times λ is 9.62 × 10⁻¹⁶ Ω m² along b, 38.0 along c and 50.4 along a, with a harmonic mean of 20.0."]}, "run_times": {"this_property": ["r²SCAN single point with band energies, 5 runs (12 atoms, 240 k-points): from 7 s (bands at 84 k-points) to 14 s (bands at 516 k-points) on 16 vCPUs (AMD EPYC), summing to 57 s.", "BoltzTraP2, band interpolation and Boltzmann transport, 3 runs (12 atoms): from 6 s (5 bands, 210 irreducible k-points) to 10 s (6 bands, 516 irreducible k-points) on 4 vCPUs, summing to 23 s.", "Together these used 17 vCPU-minutes."]}}